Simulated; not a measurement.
{"property": "capture of carriers at a defect's level", "host": "monoclinic HfO₂", "formula": "HfO2", "space_group": "P2_1/c", "defect": "Se on a site of O", "symbol": "Se_O", "level": "(+1/0)", "lies_on": "site 2 of O's 2 kinds (3 Hf at a mean 2.08 Å in the crystal)", "series": ["Capture at the levels of Se_O in monoclinic HfO₂", "Capture at the (+1/0) level of Se_O in monoclinic HfO₂, alone and with a neighbouring defect", "Capture at the (+1/0) level of defects on a site of O in monoclinic HfO₂", "Capture at the (+1/0) level of Se on an anion's site, in several hosts"], "method": "Every value is calculated by DFT, and not measured, in our plane-wave PAW DFT code. Each is under its method's name: the screened hybrid HSE06; DD-r²SCAN, which is r²SCAN with a share of 1/ε∞ = 0.22 of unscreened exact exchange; the middle-range hybrid HISS; or plain r²SCAN, whose gap is too narrow. The cell has 144 sites, on r²SCAN's lattice, with one mean-value k-point and smooth cutoffs centred on 510 eV (HSE06 and HISS) and 540 eV (DD-r²SCAN and r²SCAN). Each charge's start came from a search of many sites, shapes and spins in r²SCAN and HSE06. HSE06 relaxed those starts. To find two states that a downhill path joins, one charge's structure is then given the other charge and relaxed. Each method relaxed both states at those spins, and followed each along the line through the minima, with closed shells kept unpolarised. Lower electronic states were searched for at both minima's structures, and not at the other points. The points take a looser SCF tolerance than the default, which moved a test's energy by under 0.2 meV. Where the carrier leaves its orbital on the defect, the difference of the two curves is extended as a straight line. Levels have Kumagai and Oba's correction (Phys. Rev. B 89, 195205), and count from that method's own band edges. The ions beyond the cell are added, as a second vibration that a point charge displaces, to the relaxation energies, Huang–Rhys factors, light, barriers and cross-sections. Cross-sections follow Alkauskas, Yan and Van de Walle (Phys. Rev. B 90, 075202), on each method's anharmonic curves. All take HSE06's electron–phonon coupling with the bands within 26 meV of the edge, uncorrected for the cell's charge, and a point charge's Sommerfeld factor at HSE06's harmonic mean mass. That analysis is by our own code. There is no spin–orbit coupling, dispersion term, vibrational entropy or narrowing of the gap by vibrations.", "lab_check": {"result": "This kind missed most of the marks that were set before it was compared with measurements. Only its levels passed. The figures are HSE06's, mostly for Si, Ge and GaN, and no gate oxide or silicon nitride was checked.", "levels": "Passed in HSE06 and DD-r²SCAN, and missed in the other two. 55 of 57 were found, and missed by 0.13 eV on average (10% of the gap), and by up to 0.67. DD-r²SCAN's missed by 0.13, HISS's by 0.18 and r²SCAN's by 0.28. Differences within a host missed by 0.14 eV, which is 90% of their mean size, though those over 0.2 eV had the right sign in 93% of pairs. The only three in oxides (Ga₂O₃ and ZnO) were all about 0.4 eV too shallow (34 to 71% of their depth). HSE06's gaps of GaN and AlN are 8% too narrow, and the other hybrids' 5 to 16% too wide. Oxides' gaps may be further off.", "relaxation_energies": "Missed. 20 were too large by 0.17 eV on average (53% of the measured mean), as an offset and not a factor, and the other hybrids' were larger still. In GaN about 0.07 eV of that comes from how the measured ones are defined. Changes within a host were good to 28%, and those over 0.1 eV had the right sign in 96% of pairs. Ten phonon energies were 37% too low, largely as they leave out the ions beyond the cell.", "light": "Missed. All 16 energies were too low, by 0.45 eV on average (17%; DD-r²SCAN's missed by 12% and HISS's by 11%) and by up to 1.3 in ZnO, though changes over 0.2 eV within a host all had the right sign. Ten widths in GaN were within 11% on average, but their order was unreliable.", "cross_sections": "Missed badly. 30 of 44 got a value. The 16 that release under three times their relaxation energy were off by a median factor of 10, and by up to 10⁵. The other 14 were off by a median factor of about 6,000, and by up to 10¹⁰ or more, nearly all too low, as were all 7 at attractive centres.", "barriers": "Missed. The cross-sections' own had a value for only 11, which missed by 0.02 eV on average, or as much as their size. Of the 16 classical barriers on the curves, 8 were under 0.1 eV, and the rest were 0.12 to 2.3 eV. So a high barrier or a small cross-section here doesn't show that the real capture is slow."}, "known_error": "A random sample, of 69 levels of 25 defects, was repeated in HSE06 in a cell about twice as large, at one k-point. In gaps over 2 eV the levels moved by 0.3% of the gap on average, the relaxation energies by 1.5% of their mean and the barriers by 5% of theirs. In narrower gaps those were 1.3%, 7% and 27%, the last mostly in a few cases. Cross-sections typically moved under twofold, but at worst by over 10⁵ (in Ge). By the later, fuller set of those repeats, about one in nine distances between the minima, and one in seven Huang–Rhys factors, moved by 10% or more. Searching 26 crossings in all coordinates changed their barriers by about 20% of their mean, and lowered 5 by over 0.1 eV. In a small cell, VASP's HSE06 repeated 172 sums of the two relaxation energies to 0.3% of their mean in the wider gaps, and to 0.5% in the narrower. In one more it ended in another electronic state, and was 55% higher. A barrier that rests on an extended curve is rough. Searching 47 defects again, with three times the random moves, found a state that was over 0.1 eV lower at 5 of their 154 stable charges (3%), all in oxides.", "definitions": "Q is the mass-weighted distance along the straight line from the higher charge's minimum (x = 0) to the lower's (x = 1). A charge's relaxation energy is its energy at the other's structure above its own minimum. Its phonon energy is from the cell's curvature along Q about that minimum, and its Huang–Rhys factor counts the phonons in its relaxation. A barrier on the curves is the least classical energy at which the two states meet, with the carrier at its band's edge. Tunnelling or a crossing off the line can make a real activation energy far lower, and a repulsive centre's field adds to it. Marcus's is (released − λ)²/4λ, for the mean relaxation energy λ, where the two are within twofold. A capture is inverted if it releases more than the final charge's relaxation energy. Light's energies are vertical ones, between the level and that band's edge. They're given where they lie in the gap and both charges keep the carrier on the defect, and don't show that it glows. A width is at half height, for a Gaussian. It takes one vibration along the line for all those in the cell, and so is narrower than they would give wherever soft and stiff ones both take part. A cross-section is for direct capture by many phonons alone, into one final structure, and is the coefficient over √(3kT/m), with the density-of-states mass. It leaves out capture through excited or hydrogen-like states, other vibrations, Auger capture and light, so a real one can be far larger. The carrier is taken to be in its band, though many oxides trap holes by themselves. A host's atom between the sites, with an empty site beside it, has sometimes just swung aside by about 1 Å, with its bonds whole. A small v is a vacancy.", "notes_with_values_in_HSE06_unless_they_name_another_method": ["In this host HSE06 traps a hole with no defect, about 0.11 eV from its band's edge. So a defect binds one only by as much as its level is deeper than that."], "band_gap_eV": {"HSE06": 5.72, "DD-r²SCAN": 6.58, "HISS": 6.58, "r²SCAN": 4.59}, "level_above_valence_band_eV": {"HSE06": 1.98, "DD-r²SCAN": 2.38, "HISS": 2.47, "r²SCAN": 1.3}, "distance_between_the_minima_u½Å": {"HSE06": 3.21, "DD-r²SCAN": 3.27, "HISS": 3.28, "r²SCAN": 3.02}, "longest_move_of_an_atom_Å": {"HSE06": 0.25, "DD-r²SCAN": 0.26, "HISS": 0.26, "r²SCAN": 0.24}, "part_of_each_relaxation_energy_from_ions_beyond_the_cell_eV": 0.28, "states": [{"charge": 1, "net_spin_μB": 1, "structure_in_HSE06": "One Se lies between the sites, with 8 O at 2.44 to 2.99 Å and 4 Hf at 2.49 to 2.91 Å. A 3-fold site of O is empty, 1.04 Å from the Se. Only an atom's twelve nearest neighbours are counted, and others may be as near as the last.", "relaxation_energy_eV": {"HSE06": 1.01, "DD-r²SCAN": 1.04, "HISS": 1.1, "r²SCAN": 0.89}, "phonon_energy_meV": {"HSE06": 25, "DD-r²SCAN": 26, "HISS": 26, "r²SCAN": 25}, "Huang_Rhys_factor": {"HSE06": 32.0, "DD-r²SCAN": 33.0, "HISS": 34.0, "r²SCAN": 28.0}}, {"charge": 0, "net_spin_μB": 0, "structure_in_HSE06": "One Se lies 0.82 Å from a 3-fold site of O, with 4 Hf at 2.45 to 2.94 Å and 8 O at 2.68 to 3.01 Å. Only an atom's twelve nearest neighbours are counted, and others may be as near as the last.", "relaxation_energy_eV": {"HSE06": 1.25, "DD-r²SCAN": 1.3, "HISS": 1.36, "r²SCAN": 1.1}, "phonon_energy_meV": {"HSE06": 28, "DD-r²SCAN": 28, "HISS": 29, "r²SCAN": 28}, "Huang_Rhys_factor": {"HSE06": 38.0, "DD-r²SCAN": 39.0, "HISS": 40.0, "r²SCAN": 33.0}}], "electron_capture": {"reaction": "Se_O(+1) + e⁻ → Se_O(0)", "centre": "attractive", "energy_released_eV": {"HSE06": 3.74, "DD-r²SCAN": 4.2, "HISS": 4.11, "r²SCAN": 3.29}, "barrier_rests_on_an_extended_curve_in": "r²SCAN", "Marcus's_barrier_eV": {"HSE06": 1.5, "DD-r²SCAN": 1.96, "HISS": 1.69, "r²SCAN": 1.32}, "emitted_light_eV": {"HSE06": 2.49, "DD-r²SCAN": 2.9, "HISS": 2.75, "r²SCAN": 2.19}, "its_width_at_0_K_eV": {"HSE06": 0.55, "DD-r²SCAN": 0.55, "HISS": 0.57, "r²SCAN": 0.52}, "absorbed_light_that_frees_the_carrier_eV": {"HSE06": 4.75, "DD-r²SCAN": 5.24, "HISS": 5.21, "r²SCAN": 4.18}, "doubts_on_the_cross_section": "An attractive centre often captures much faster through its hydrogen-like states.", "direct_multiphonon_cross_section_at_300_K_cm²": {"HSE06": 1.9e-24, "DD-r²SCAN": "under 1e-24", "HISS": "under 1e-24", "r²SCAN": 6.3e-23}, "in_HSE06": {"coupling_eV_per_u½Å": 0.024, "coupling_taken_at": "Se_O(0)", "Sommerfeld_factor_at_300_K": 10.0, "coefficient_at_300_K_cm³_per_s": 1.8e-17, "cross_section_cm²": {"150 K": "under 1e-24", "450 K": 1.7e-22}}}, "hole_capture": {"reaction": "Se_O(0) + h⁺ → Se_O(+1)", "centre": "neutral", "energy_released_eV": {"HSE06": 1.98, "DD-r²SCAN": 2.38, "HISS": 2.47, "r²SCAN": 1.3}, "barrier_rests_on_an_extended_curve_in": "HSE06, DD-r²SCAN and HISS", "barrier_on_the_curves_eV": {"r²SCAN": 0.06}, "Marcus's_barrier_eV": {"HSE06": 0.16, "DD-r²SCAN": 0.31, "HISS": 0.31, "r²SCAN": 0.02}, "emitted_light_eV": {"HSE06": 0.97, "DD-r²SCAN": 1.34, "HISS": 1.37, "r²SCAN": 0.41}, "its_width_at_0_K_eV": {"HSE06": 0.46, "DD-r²SCAN": 0.46, "HISS": 0.47}, "absorbed_light_that_frees_the_carrier_eV": {"HSE06": 3.23, "DD-r²SCAN": 3.68, "HISS": 3.83, "r²SCAN": 2.4}, "direct_multiphonon_cross_section_at_300_K_cm²": {"HSE06": 2e-19, "DD-r²SCAN": 8e-22, "HISS": 6.4e-22, "r²SCAN": 6.1e-17}, "its_range_among_the_hybrids_in_decades": 2.5, "in_HSE06": {"coupling_eV_per_u½Å": 0.0025, "coupling_taken_at": "Se_O(+1)", "Sommerfeld_factor_at_300_K": 1.0, "coefficient_at_300_K_cm³_per_s": 1.3e-12, "cross_section_cm²": {"150 K": 9.3e-20, "450 K": 5.1e-19}, "its_activation_energy_near_300_K_eV": 0.05}}, "agreement_between_methods": {"the_level_lies": {"in the gap's lower half": "HSE06, DD-r²SCAN, HISS and r²SCAN"}, "the_lower_barrier_on_the_curves_is": {"the hole's": "HSE06, DD-r²SCAN, HISS and r²SCAN"}, "the_electron's_capture_is": {"inverted": "HSE06, DD-r²SCAN, HISS and r²SCAN"}, "the_hole's_capture_is": {"inverted": "HSE06, DD-r²SCAN, HISS and r²SCAN"}, "range_of_λ_among_the_hybrids_as_percent_of_its_mean": 8}, "atoms_in_HSE06": {"orbital_that_takes_the_carrier": "By Löwdin's projections at x = 0.5 and one k-point, which can make like atoms differ, it has 51% on Se1 (mostly p), 13% on O1 (mostly p) and 5% on O7 (mostly p), and 2% on the half of the atoms that is furthest from the defect.", "bonds_and_near_distances_that_change_most_Å_from_+1_to_0": ["Se1–O1 2.44 → 2.77", "Hf1–Se1 2.911 → 2.648", "Hf4–Se1 2.786 → 2.939", "O7–Hf7 2.265 → 2.153", "Hf6–Se1 3.505 → 3.605", "Hf2–O2 2.263 → 2.362", "Hf5–Se1 3.248 → 3.165"], "columns": "atom | place at x = 0, in Å from the defect's middle | move to x = 1, in Å | moments at x = 0 and 1, in μB | Bader charges likewise", "nearest_atoms": ["Hf1 | -0.64 0.46 -2.41 | 0.02 0.01 0.02 | 0.04 0.00 | 2.73 2.69", "Hf2 | -1.25 -2.01 0.33 | 0.02 -0.01 0.04 | 0.04 0.00 | 2.65 2.64", "Hf3 | 2.18 0.94 -0.18 | -0.04 0.01 0.01 | 0.01 0.00 | 2.65 2.64", "O1 | -0.43 -1.31 2.31 | -0.08 -0.10 0.14 | 0.20 0.00 | -1.28 -1.36", "O3 | 1.15 1.43 -2.01 | 0.03 0.03 -0.05 | 0.02 0.00 | -1.37 -1.37", "O4 | 0.88 2.59 0.42 | 0.03 0.03 0.01 | 0.05 0.00 | -1.34 -1.36", "O5 | 0.54 -1.09 -2.98 | 0.00 0.01 -0.02 | 0.00 0.00 | -1.37 -1.37", "O6 | 0.64 -2.78 0.50 | -0.02 -0.05 0.06 | 0.01 0.00 | -1.37 -1.36", "Hf4 | -1.49 0.41 2.87 | 0.04 -0.05 -0.04 | 0.00 0.00 | 2.75 2.75", "Hf5 | -3.26 0.82 -0.15 | 0.03 -0.01 -0.03 | 0.00 0.00 | 2.77 2.77", "Hf7 | -2.85 3.01 -2.78 | 0.00 0.01 0.00 | 0.01 0.00 | 2.77 2.77"]}, "curves_in_HSE06": {"columns": "x | Q in u½Å | the cell's energy in eV above its own minimum, of Se_O(+1) | of Se_O(0). Brackets mark a point that the curve leaves out, as one charge's electrons are changing their state there or before it, and a dash one that wasn't obtained.", "points": ["-1.67 | -5.36 | 2.592 | (6.472)", "-1.25 | -4.01 | 1.412 | 4.858", "-0.84 | -2.70 | 0.616 | 3.293", "-0.43 | -1.37 | 0.152 | 1.977", "0.00 | 0.00 | 0.000 | 0.968", "0.25 | 0.80 | 0.049 | 0.544", "0.50 | 1.61 | 0.191 | 0.242", "0.75 | 2.41 | 0.419 | 0.061", "1.00 | 3.21 | 0.727 | 0.000", "1.38 | 4.43 | 1.341 | 0.143", "1.77 | 5.70 | (2.176) | 0.610", "2.16 | 6.94 | – | 1.417", "2.55 | 8.19 | – | 2.626"]}, "host_crystal": {"primitive_cell_Å": ["5.1136 0.0000 -0.0068", "0.0000 5.1816 0.0000", "-0.8647 0.0000 5.2237"], "supercell_matrix": [[-1, 2, -1], [1, 2, 1], [2, -1, -1]], "nearest_image_Å": 12.4, "means_over_directions_in_r²SCAN": {"optical_permittivity": 4.55, "static_permittivity": 17.6, "mean_longitudinal_optical_phonon_meV": 83}, "masses_of_one_band_and_valley_in_HSE06": {"electron": {"density_of_states": 1.6, "harmonic_mean": 1.3}, "hole": {"density_of_states": 3.1, "harmonic_mean": 2.7}}}, "notes_on_the_results": {"notes_with_values_in_HSE06_unless_they_name_another_method": ["In Se_O(+1), Se has left its site.", "Se_O(+1) is never the lowest charge (a negative U), by at least 0.29 eV: +2 and 0 are equal at 2.27 eV from the valence band's edge."]}, "run_times": ["HSE06 relaxation and search for lower electronic states in our DFT code, 3 runs (144 atoms): 29 to 43 s each on one H100.", "HSE06 in our DFT code: both charges' relaxations, the points of both curves, and the searches for lower electronic states (144 atoms): 237 s on one H100.", "HSE06 relaxation of the perfect supercell, and band edges in the primitive cell, in our DFT code (144 atoms): 19 s on one H200.", "HSE06 electron–phonon couplings with the band edges in our DFT code (144 atoms): 165 s on one H100.", "DD-r²SCAN in our DFT code: both charges' relaxations, the points of both curves, and the searches for lower electronic states (144 atoms): 287 s on one H100.", "DD-r²SCAN relaxation of the perfect supercell, and band edges in the primitive cell, in our DFT code (144 atoms): 17 s on one H200.", "HISS in our DFT code: both charges' relaxations, the points of both curves, and the searches for lower electronic states (144 atoms): 281 s on one H100.", "HISS relaxation of the perfect supercell, and band edges in the primitive cell, in our DFT code (144 atoms): 49 s on one H200.", "r²SCAN in our DFT code: both charges' relaxations, the points of both curves, and the searches for lower electronic states (144 atoms): 1,328 s on 32 vCPUs (AMD EPYC 9755).", "r²SCAN relaxation of the perfect supercell, and band edges in the primitive cell, in our DFT code (144 atoms): 20 s on 32 vCPUs (AMD EPYC)."]}